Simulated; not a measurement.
{"formula": "Bi2SbTe3", "space_group": "P-3m1", "property": "orbital make-up of the electronic states", "method": {"name": "r²SCAN+rVV10, with Löwdin's projections of the states", "program": "our DFT code", "known_error": "In our tests on 61 crystals, our DFT code and VASP agreed within 0.05 eV on a centre and 1 point on a share nine times in ten, but another choice of orbitals often changes a share by 10 to 60% of itself, and typically moves a centre by 0.1 eV, or by 0.3 for an early metal's d and 0.7 for a metal's p."}, "notes": ["Our DFT code projects the states on free atoms' orbitals, made orthogonal by Löwdin's method, and our own script averages over energy, so counts and shares are approximate.", "A shell's centre is the mean energy of the middle 80% of its filled states, over all its element's atoms, and its marks are the means around their 10% and 90% points. Its count includes its share of the bonds, so a formally empty shell has one too.", "Energies are from the Fermi level, and states are counted down to −17 eV. A shell may have gaps between its marks, so its centre is a mean and needn't be a level. Weight in a distant band can pull a mark far out, and the centre too.", "Densities of states are of both spins, and are converged to about 5%, except beside narrow peaks and in dips. Those at the Fermi level are averaged over about 0.1 eV, so beside a steep edge they take in its tail.", "The rest of the states lies in shells that aren't named, such as most elements' outer s, or in no orbital, as between the atoms.", "These states are calculated without spin–orbit coupling, which would split Bi 6p, Sb 5p and Te 5p."], "caution": "The crystal's structure or ground state is in some doubt; see the notes after the results.", "structure": {"cell": {"a": 4.382, "c": 24.654}, "sites": [["Bi", "2c", 0, 0, 0.1299], ["Bi", "2d", "1/3", "2/3", 0.2955], ["Sb", "2d", "1/3", "2/3", 0.5304], ["Te", "2c", 0, 0, 0.3656], ["Te", "2d", "1/3", "2/3", 0.0603], ["Te", "2d", "1/3", "2/3", 0.7871]], "relaxed_in": "r²SCAN+rVV10", "starting_structure": "a calculated one from the Open Quantum Materials Database"}, "values": {"filled_shells": {"Bi 6s": {"electrons_per_atom": 2.0, "centre_eV": -11.57, "lower_mark_eV": -13.6, "upper_mark_eV": -5.5}, "Bi 6p": {"electrons_per_atom": 2.6, "centre_eV": null, "lower_mark_eV": null, "upper_mark_eV": -2.3}, "Sb 5s": {"electrons_per_atom": 1.8, "centre_eV": -9.29, "lower_mark_eV": -11.6, "upper_mark_eV": -4.3}, "Sb 5p": {"electrons_per_atom": 3.1, "centre_eV": -3.09, "lower_mark_eV": null, "upper_mark_eV": -1.1}, "Te 5s": {"electrons_per_atom": 1.9, "centre_eV": -11.53, "lower_mark_eV": -13.3, "upper_mark_eV": -8.2}, "Te 5p": {"electrons_per_atom": 4.3, "centre_eV": -3.07, "lower_mark_eV": -5.8, "upper_mark_eV": -1.4}}, "states_at_the_fermi_level_per_eV_per_atom": 0.016, "mean_states_per_eV_per_atom_in_ranges_from_the_fermi_level": {"−1.5 to 0 eV": 0.28, "−0.3 to 0 eV": 0.033, "0 to 0.3 eV": null, "0 to 1.5 eV": 0.61}, "shares_at_the_fermi_level_percent": {"Bi 6p": 48, "Sb 5p": 22, "Te 5p": 13, "Te 5s": 10, "Sb 5s": 3, "Bi 6s": 1, "the rest": 3}, "states_at_the_fermi_level_per_eV_per_atom_of_its_element": {"Bi 6s": 0.0, "Bi 6p": 0.023, "Sb 5s": 0.003, "Sb 5p": 0.021, "Te 5s": 0.003, "Te 5p": 0.004}}, "ground_state": {"method": "r²SCAN+rVV10", "program": "our DFT code", "energy_above_hull_meV_per_atom": 7, "magnetic_order": "none"}, "notes_on_the_results": {"notes": ["Part of Bi 6p lies far down, among the s bands, which pull its lower mark down to −9.7 eV, and can pull its centre too, which comes out at −4.29 eV, so neither is given as a value.", "Part of Sb 5p lies far down, among the s bands, which pull its lower mark down to −7.6 eV, so that isn't given as a value.", "No value is given for the mean density of states from 0 to 0.3 eV, since the k-mesh may be too coarse for it.", "Within 1.5 eV of the Fermi level the density of states, per eV and atom and averaged over about 0.1 eV, is highest (1.06) at +1.00 eV. Within 1.5 eV of the Fermi level it is lowest (0.012) at +0.05 eV.", "The remaining notes are on the crystal's structure and ground state.", "The ground state's bands, in r²SCAN+rVV10, touch or overlap only slightly, and that functional can close a real gap."]}, "run_times": {"this_property": ["Our DFT code, r²SCAN+rVV10 single point with density of states (12 atoms, 192 k-points, 867-point k-mesh for the density of states): 22 s on 16 vCPUs (AMD EPYC)."]}}